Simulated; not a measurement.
{"material": "amorphous Zr₄₁Hf₃₇Ge₂₂ oxide", "nominal_atomic_percent": {"Ge": 7.33, "Hf": 12.33, "O": 66.67, "Zr": 13.67}, "how_its_cells_were_made": "The learned potential PET-MAD-S 1.6 cooled 6 melts of about 100 atoms (starting temperature 4000 to 4400 K) at 87 to 97 K/ps, with its pressure corrected to DFT's, to 45% of their starting temperature, and then to 300 K in a few ps. VASP, in r²SCAN+rVV10 without spin, then relaxed each glass's atoms and volume at 0 K. Springs kept the hot anions from pairing. So fast a quench leaves more disorder than a real glass has, and the composition may really crystallise or unmix.", "cells": 6, "density": {"method": "The volume that VASP's r²SCAN+rVV10 gave after the learned potential's quench.", "known_error": "It was 4% from the measured density (root mean square) in 45 oxide glasses and dense films.", "g_per_cm3": 6.68}, "thermal_conductivity": {"method": "Calculated by the harmonic theory of Allen and Feldman, in r²SCAN+rVV10 without spin, by our plane-wave PAW DFT code. That relaxed each cell's atoms again at its volume, to 0.003 eV/Å, and found its force constants by perturbation theory, at 500 eV and Γ. They were interpolated to 4×4×4 wavevectors, with the long-ranged forces of the Born charges. A mode's diffusivity sums its couplings to the others by the heat flux, and we gave that sum's delta function a Gaussian's standard deviation of 1.1 to 1.2 meV, which is four spacings of the lower half of the modes. The modes have Bose–Einstein statistics, and the structure is frozen at every temperature. Anharmonicity, the long free paths of sound waves, any electrons' heat and a film's interfaces are left out.", "known_error": "It usually reads low, and it failed its check on films. For about 55 bulk oxide glasses at room temperature, it gave a median 0.8 of the measured value, and 0.65 to 1.1 for eight in ten. About a quarter of those were measured as diffusivities, which we multiplied by our own heat capacities. For 19 oxide and nitride films the median was 0.8 too, but that range was 0.5 to 1.6, and it predicted the changes between one laboratory's films no better than assuming none. In–Zn and In–Ga–Zn oxides read 0.45 to 0.75, and no oxide of Hf or Zr could be checked. Other temperatures are nearly unchecked, and the cold values can be much lower still, as Si₃N₄'s was at 100 K.", "numerical_tests": "In tests on three to fourteen oxide cells each, other k-points, a higher cutoff or HSE06 moved the value at 300 K by under 2%. Twice the atoms moved Al₂O₃'s by 2%, and SiO₂'s by −1 ± 8%. VASP's force constants, with our own sum, agreed within 3% in two cells.", "at_300_k_w_per_m_k": 0.846, "its_standard_error_over_the_cells": 0.008, "by_cell_at_300_k_w_per_m_k": {"1": 0.854, "2": 0.847, "3": 0.875, "4": 0.82, "5": 0.834, "6": 0.847}, "thermal_diffusivity_at_300_k_mm2_per_s": 0.344, "by_temperature_w_per_m_k": {"100 K": 0.408, "150 K": 0.573, "200 K": 0.694, "250 K": 0.783, "300 K": 0.846, "400 K": 0.927, "500 K": 0.972, "600 K": 0.999}}, "minimum_thermal_conductivity": {"method": "Cahill and Pohl's formula, for comparison, with the speeds of sound from Voigt's averages of VASP's r²SCAN+rVV10 elastic constants. For those a learned potential proposed how the ions follow a strain.", "known_error": "For about 75 oxides and nitrides, the value at 300 K was a median 1.0 times the measured one, and 0.7 to 1.6 for eight in ten. Such cells' Young's moduli average about a fifth under the measured ones, so the speeds are probably a tenth low.", "longitudinal_and_transverse_speeds_km_per_s": [5.11, 2.73], "at_300_k_w_per_m_k": 0.97, "at_high_temperature_w_per_m_k": 1.1}, "thermodynamics": {"method": "Our harmonic sums over the same r²SCAN+rVV10 modes of our DFT code, at constant volume.", "known_error": "They weren't checked against measurements. They leave out anharmonicity, expansion, the glass transition and the configurational entropy.", "heat_capacity_j_per_g_k": {"100 K": 0.148, "150 K": 0.226, "200 K": 0.288, "250 K": 0.334, "300 K": 0.368, "400 K": 0.412, "500 K": 0.438, "600 K": 0.453}, "vibrational_entropy_at_300_k_j_per_k_and_mole_of_atoms": 19.1, "zero_point_energy_mev_per_atom": 70.5}, "vibrations": {"method": "Our sums over the same harmonic r²SCAN+rVV10 modes and Allen–Feldman diffusivities of our DFT code, with the cells pooled. A participation ratio is 1 where all atoms share a mode's energy equally.", "known_error": "They weren't checked against measurements. In four cells of various glasses, VASP's wavenumbers agreed within about 5 cm⁻¹ (root mean square). So small a cell describes the lowest band poorly, and overstates a localised mode's participation ratio.", "columns": ["per cent of the modes", "their mean diffusivity in mm²/s", "per cent of the conductivity at 300 K", "their mean participation ratio at Γ", "per cent of the infrared intensity at Γ, by the Born charges of every cell"], "by_wavenumber_per_cm": {"0 to 50": [1.4, 0.976, 5.2, 0.2, 0.1], "50 to 100": [6.5, 0.518, 13.1, 0.24, 0.6], "100 to 150": [9.0, 0.414, 14.0, 0.29, 1.6], "150 to 200": [9.0, 0.368, 12.2, 0.36, 2.9], "200 to 250": [8.8, 0.319, 10.0, 0.4, 5.4], "250 to 300": [8.5, 0.298, 8.6, 0.41, 8.8], "300 to 350": [7.6, 0.289, 7.0, 0.39, 12.5], "350 to 400": [6.8, 0.298, 6.1, 0.37, 13.6], "400 to 450": [6.6, 0.287, 5.3, 0.35, 10.6], "450 to 500": [7.0, 0.274, 4.9, 0.33, 11.5], "500 to 550": [5.8, 0.27, 3.7, 0.29, 9.5], "550 to 600": [4.5, 0.281, 2.7, 0.26, 5.6], "600 to 650": [3.5, 0.301, 2.1, 0.24, 3.5], "650 to 700": [3.5, 0.303, 1.9, 0.24, 4.0], "700 to 750": [3.8, 0.272, 1.6, 0.23, 3.0], "750 to 800": [3.4, 0.21, 1.0, 0.17, 2.4], "800 to 850": [2.6, 0.17, 0.5, 0.12, 2.3], "850 to 900": [1.2, 0.098, 0.1, 0.06, 1.2], "900 to 950": [0.3, 0.068, 0.0, 0.02, 0.6], "950 to 1000": [0.2, 0.074, 0.0, 0.02, 0.4]}}, "dielectric_response": {"method": "Perturbation theory in r²SCAN+rVV10 by our DFT code, on a shifted 2×2×2 mesh, with the ions' part from the harmonic modes at Γ. One soft mode can dominate that part in a cell, so these are medians over every cell.", "known_error": "These weren't themselves checked against measurements. In 356 oxide cells both constants were a median 2% above those of a method in VASP, whose static constant erred by about 25% against measured oxides. That one was 1.6 to 1.8 times too high for five of nine films with much La or Zr, and only 0.4 to 0.6 of the four highest measured constants, those of Nb₂O₅, SrTa₂O₆, LaLuO₃ and a bismuth borate.", "electronic_dielectric_constant": 4.21, "static_dielectric_constant": 18.6, "mean_born_charges_e": {"Ge": 3.76, "Hf": 4.95, "O": -2.37, "Zr": 5.13}}, "run_times": ["r²SCAN+rVV10 relaxation, perturbation theory with a field and Allen–Feldman sums in our DFT code, 6 runs (99 to 102 atoms): 610 to 881 s each on 16 vCPUs (AMD EPYC)."]}